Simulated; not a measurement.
{"formula": "CoP3O9", "space_group": "P-1", "property": "Bader charges", "method": {"name": "r²SCAN+U (U = 2.3 eV on Co), with Bader's analysis of the density", "program": "our DFT code", "known_error": "In our tests on over 100 crystals, our DFT code's and VASP's mean charges of an element differed by 0.01 e in the median, and by about 0.3 e at most, in perchlorates, where our DFT code's match a calculation with all the electrons."}, "notes": ["Sites are numbered by element in the order of the structure's list, and are given only where an element's atoms differ by 0.05 e or more.", "A Bader charge is not an oxidation state: in a salt it's usually smaller, and in an alloy it also counts how the atoms share the space.", "Our own script averages the atoms' charges, and gives any maximum of the density on a bond between two like atoms of a non-metal or metalloid to those atoms.", "The remaining notes are on the crystal's structure and ground state.", "In our tests on oxides, the gap in r²SCAN with a U missed measured ones by 0.5 eV on average, and was about as often too wide as too narrow.", "r²SCAN+U can choose the wrong magnetic order, or give one to a crystal that really has none."], "values": {"mean_charges_e": {"Co": 1.9, "P": 3.88, "O": -1.51}, "charges_of_unlike_sites_e": {"P1": 3.89, "P2": 3.85, "P3": 3.91, "O1": -1.43, "O2": -1.48, "O3": -1.48, "O4": -1.4, "O5": -1.59, "O6": -1.6, "O7": -1.59, "O8": -1.49, "O9": -1.48}, "mean_basin_volumes_Å3": {"Co": 7.7, "P": 2.8, "O": 15.4}}, "structure": {"cell": {"a": 6.546, "b": 6.814, "c": 7.25, "alpha": 102.47, "beta": 93.19, "gamma": 93.69}, "sites": [["Co", "2i", 0.1532, 0.0936, 0.3608], ["P", "2i", 0.145, 0.2047, 0.9471], ["P", "2i", 0.3377, 0.4419, 0.7012], ["P", "2i", 0.3371, 0.8836, 0.7021], ["O", "2i", 0.0508, 0.8559, 0.1787], ["O", "2i", 0.1226, 0.2476, 0.1539], ["O", "2i", 0.1686, 0.9171, 0.5625], ["O", "2i", 0.1788, 0.3326, 0.5457], ["O", "2i", 0.2593, 0.3943, 0.8966], ["O", "2i", 0.2879, 0.6731, 0.7487], ["O", "2i", 0.2999, 0.0306, 0.8993], ["O", "2i", 0.4467, 0.0778, 0.3362], ["O", "2i", 0.4461, 0.5903, 0.3191]], "relaxed_in": "r²SCAN+U (U = 2.3 eV on Co)", "starting_structure": "a calculated one from the Alexandria database"}, "ground_state": {"method": "r²SCAN+U", "program": "our DFT code", "energy_above_hull_meV_per_atom": 48, "magnetic_order": "antiferromagnetic", "kind_of_order_is_decided_in_this_method": false}, "notes_on_the_results": {"notes": ["The remaining notes are on the crystal's structure and ground state.", "The crystal lies 48 meV per atom above another structure of this formula, one from the Materials Project in space group Pbcm."]}, "run_times": {"this_property": ["Our DFT code, r²SCAN+U single point with Bader charges (52 atoms, 80 k-points, spin-polarised): 4.2 min on 16 vCPUs (Intel Xeon)."]}}